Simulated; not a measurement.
{"formula": "CaSiO3", "space_group": "P2_1/m", "property": "effective masses", "method": {"name": "r²SCAN without spin–orbit coupling or phonons, as the bare bands' conductivity masses, averaged over each edge's carriers at 300 K", "program": "The DFT code and BoltzTraP2 26.3.1", "known_error": "We have no test on bands as narrow as its holes', whose masses depend strongly on the functional, and whose real carriers often hop as small polarons, while in our tests the electrons' masses of 12 semiconductors were 8% off HSE06's."}, "notes": ["A carrier's mass is the harmonic mean over directions.", "The distance to the next band is the least at one k-point, among the states within 0.1 eV of the edge.", "Values are capped at 50 mₑ. A heavier mass is only rough, and the interpolation's noise can make it far too light.", "Coordinates of k are in the reciprocal axes of the conventional cell.", "The remaining notes are on the crystal's structure and ground state.", "The gap in r²SCAN is typically 20 to 30% too narrow, by our tests."], "caution": "The crystal's structure or ground state is in some doubt; see the notes after the results.", "structure": {"cell": {"a": 7.03, "b": 6.972, "c": 8.078, "beta": 97.02}, "sites": [["Ca", "2e", 0.0098, 0.25, 0.0105], ["Ca", "2e", 0.0943, 0.25, 0.6248], ["Ca", "2e", 0.6379, 0.25, 0.2958], ["Si", "2e", 0.5165, 0.25, 0.8616], ["Si", "4f", 0.2452, 0.0185, 0.3263], ["O", "2e", 0.2929, 0.25, 0.8767], ["O", "2e", 0.2988, 0.25, 0.3376], ["O", "2e", 0.6715, 0.25, 0.0242], ["O", "4f", 0.059, 0.517, 0.1944], ["O", "4f", 0.2051, 0.5462, 0.5085], ["O", "4f", 0.4414, 0.5634, 0.2611]], "relaxed_in": "r²SCAN", "starting_structure": "a calculated one from the Open Quantum Materials Database"}, "values": {"electron_mass_mₑ": 0.5, "electron_masses_by_direction_mₑ": {"at 10° from a": 0.48, "along b": 0.49, "at 10° from the normal to the ab plane": 0.54}, "electron_density_of_states_mass_mₑ": 0.5, "effective_density_of_conduction_states_at_300_K_per_cm3": 8.8e+18, "conduction_bottom_at": "Γ", "distance_to_the_next_conduction_band_eV": 0.89, "hole_mass_mₑ": 5.3, "hole_masses_by_direction_mₑ": {"along b": 2.8, "along a": 4.8, "normal to the ab plane": "over 50"}, "hole_density_of_states_mass_mₑ": 6.4, "effective_density_of_valence_states_at_300_K_per_cm3": 4.1e+20, "valence_top_at": "zone-boundary point k = (0.5, 0, 0)", "distance_to_the_next_valence_band_eV": 0.16}, "ground_state": {"method": "r²SCAN", "program": "dft", "energy_above_hull_meV_per_atom": 56, "magnetic_order": "none"}, "notes_on_the_results": {"notes": ["Holes, whose edge lies at the zone-boundary point k = (0.5, 0, 0): 2.82 mₑ along b, 4.79 along a and 230 normal to the ab plane, with a harmonic mean of 5.28. Their density-of-states mass, with all bands and valleys, is 6.45 mₑ. At the edge's own wavevector, the next band lies 0.39 eV lower. Among the states within 0.1 eV of the edge, that vertical distance falls to about 0.16 eV.", "The remaining notes are on the crystal's structure and ground state.", "The crystal's relaxation began in space group P-1 with 30 atoms in the primitive cell, and ended within 0.03 Å of the higher symmetry of space group P2_1/m.", "The crystal lies 56 meV per atom above another structure of this formula, a measured one (COD 9005777) in space group P-1."]}, "run_times": {"this_property": ["r²SCAN single point with band energies, 5 runs (30 atoms, 30 k-points): from 17 s (bands at 71 k-points) to 76 s (bands at 320 k-points) on 16 vCPUs (AMD EPYC), summing to 3.3 min.", "BoltzTraP2, band interpolation and Boltzmann transport (30 atoms, 9 bands, 578 irreducible k-points): 13 s on 4 vCPUs (AMD EPYC).", "Together these used 54 vCPU-minutes."]}}